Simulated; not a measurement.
{"material": "monolayer PtSe₂ on Rh(111)", "family": "contacts to monolayer semiconductors", "design": {"channel": "PtSe2", "contact": "Rh", "face": null}, "system": "monolayer PtSe₂ on Rh(111)", "channel": "PtSe₂", "contact": "Rh", "contact_structure": "fcc", "contact_face": "(111)", "method": "One unstrained sheet on a slab of the contact, relaxed in r²SCAN+rVV10 by our DFT code, with 0.1 eV of Gaussian smearing, from a structure that the learned potential PET-MAD had chosen and relaxed. The free sheet's HSE06 band edges, with spin–orbit shifts from r²SCAN in VASP, are placed by the electrostatic potential at the sheet's innermost atoms. The values are the cells' weighted mean.", "check_against_measurements": {"summary": "Against published spectra of 18 monolayers on clean conductors (such as those of Bruix et al.), hole barriers were 0.20 eV off (root mean square, and 0.64 at worst), and the change from one channel to another 0.13 eV off, while three monolayer transistors' electron barriers (Xing et al. and Liu et al.) were 0.16 to 0.63 eV under the calculated ones. The change from one contact to another is much less sure: in those spectra it was 0.23 eV off, no better than predicting no change (0.20), and in devices, mostly of thicker flakes that were calculated as one sheet, it was 0.34 eV off against 0.42, a gain that rests on one laboratory's series, with only 5 of 14 large calculated changes measured at half their size or more. One more measured contact gave no result, as its relaxation didn't settle. A later comparison, with one spectrum each of MoSSe, WSSe, PtTe₂, phosphorene, arsenene and PbI₂ (such as that of Sakano et al.), was worse: their hole barriers were 0.38 eV off (0.73 for phosphorene), and a change of channel 0.41 eV, against 0.73 for predicting none. Beyond those, only the dichalcogenides of Mo and W, PtSe₂, InSe and GaSe were compared. The other properties, the metallic compounds and most of the other contacts weren't.", "properties": {"electron barrier": {"bar": "missed, with an error of 0.23 eV in a change of contact in spectra, against 0.20 for predicting no change, though it met the bar in devices and, over all the spectra, for a change of channel", "least_change_taken_as_resolved": "0.45 eV"}, "hole barrier": {"bar": "missed, with an error of 0.23 eV in a change of contact in spectra, against 0.20 for predicting no change, though it met the bar in devices and, over all the spectra, for a change of channel", "least_change_taken_as_resolved": "0.45 eV"}}, "failed": {"a barrier's change between two contacts, against spectra": "an error in a change of 0.23 eV, against a bar of 0.40 and 0.20 for predicting no change, though it beat that against devices"}}, "limits": "This is an ideal, clean and static contact to an undoped sheet, unlike a metal that is evaporated straight onto one. The free sheet's edges are moved rigidly, which leaves out the contact's screening of the gap and the mixing of their states. Barriers read from transistors can be far lower. Only pure Fe, Co and Ni have spin, and no charge density wave is looked for, though a contact's free top layer can relax into one. The sheet can shift one thin slab's work function by up to about 0.3 eV.", "caution": "Some of these results are doubtful; see the notes after them.", "definitions": "The electron barrier is the sheet's conduction edge less the Fermi level, and the hole barrier the Fermi level less its valence edge. The spacing is between the two facing planes of atoms. The work of separation parts the two without letting either relax.", "free_sheet": {"structure": "1T", "lattice_A": [3.684, 3.684], "ionisation_energy_eV": 5.874, "electron_affinity_eV": 4.133}, "values": {"electron_barrier_eV": 1.154, "hole_barrier_eV": 0.587, "work_function_of_slab_underside_eV": 5.218, "vacuum_level_change_on_adding_sheet_eV": -0.115, "rigid_work_of_separation_J_per_m2": 1.904, "spacing_between_outer_planes_A": 2.208}, "cells": [{"contact_thickness": "4 planes", "contact_strains": [0.0095, 0.0095], "area_A2": 82.29, "weight": 0.5, "values": {"electron_barrier_eV": 1.156, "hole_barrier_eV": 0.585, "work_function_of_slab_underside_eV": 5.186, "vacuum_level_change_on_adding_sheet_eV": -0.079, "rigid_work_of_separation_J_per_m2": 1.914, "spacing_between_outer_planes_A": 2.197}, "largest_force_eV_per_A": 0.007, "structure_from_learned_potential": {"cell_A": [[-1.842, 9.572, 0.0], [-7.369, -6.382, 0.0], [0.0, 0.0, 25.544]], "symbols": ["Pt", "Se", "Se", "Pt", "Se", "Se", "Pt", "Se", "Se", "Pt", "Se", "Se", "Pt", "Se", "Se", "Pt", "Se", "Se", "Pt", "Se", "Se", "Rh", "Rh", "Rh", "Rh", "Rh", "Rh", "Rh", "Rh", "Rh", "Rh", "Rh", "Rh", "Rh", "Rh", "Rh", "Rh", "Rh", "Rh", "Rh", "Rh", "Rh", "Rh", "Rh", "Rh", "Rh", "Rh", "Rh", "Rh", "Rh", "Rh", "Rh", "Rh", "Rh", "Rh", "Rh", "Rh", "Rh", "Rh", "Rh", "Rh", "Rh", "Rh", "Rh", "Rh", "Rh", "Rh", "Rh", "Rh", "Rh", "Rh", "Rh", "Rh"], "positions_A": [[-9.224, -3.19, 17.024], [-9.259, -1.085, 18.397], [-7.318, -2.093, 15.81], [-11.048, -0.014, 17.025], [-10.999, 2.126, 18.416], [-9.194, 1.062, 15.649], [-7.375, -0.001, 17.143], [-7.398, 2.174, 18.416], [-5.524, 1.003, 15.809], [-9.21, 3.19, 16.993], [-9.236, 5.269, 18.416], [-7.375, 4.273, 15.652], [-3.683, 0.006, 17.144], [-3.677, 2.179, 18.399], [-1.858, 1.048, 15.652], [-5.518, 3.199, 17.028], [-5.485, 5.286, 18.399], [-3.688, 4.256, 15.53], [-7.365, 6.377, 17.144], [-7.369, 8.508, 18.544], [-5.583, 7.474, 15.81], [-0.0, 0.001, 13.425], [-1.145, 2.44, 13.482], [-2.694, 0.26, 13.469], [-4.229, -1.961, 13.478], [-5.797, -4.177, 13.469], [-2.277, 4.895, 13.457], [-3.833, 2.715, 13.456], [-5.397, 0.509, 13.478], [-6.952, -1.736, 13.478], [-3.383, 7.362, 13.484], [-4.944, 5.153, 13.457], [-6.526, 2.963, 13.484], [-8.088, 0.73, 13.47], [-7.936, 2.291, 11.295], [-7.227, -4.827, 11.295], [-1.417, -0.654, 11.295], [-4.818, 6.709, 11.295], [-6.377, 4.5, 11.295], [-0.992, 4.009, 11.295], [-2.551, 1.8, 11.295], [-4.11, -0.409, 11.295], [-5.668, -2.618, 11.295], [-2.126, 6.464, 11.295], [-3.684, 4.254, 11.295], [-5.243, 2.045, 11.295], [-6.802, -0.164, 11.295], [-6.66, 1.391, 9.137], [-7.794, 3.845, 9.137], [-1.984, 8.018, 9.137], [-3.543, 5.809, 9.137], [-5.102, 3.6, 9.137], [-7.086, -3.273, 9.137], [-1.275, 0.9, 9.137], [-2.834, -1.309, 9.137], [-4.393, -3.518, 9.137], [-8.219, -0.818, 9.137], [-2.409, 3.354, 9.137], [-3.968, 1.145, 9.137], [-5.527, -1.064, 9.137], [-5.385, 0.491, 7.0], [-6.519, 2.945, 7.0], [-8.077, 0.736, 7.0], [-2.267, 4.909, 7.0], [-3.826, 2.7, 7.0], [-5.81, -4.173, 7.0], [-9.211, 3.191, 7.0], [-3.401, 7.363, 7.0], [-4.96, 5.154, 7.0], [-6.944, -1.718, 7.0], [-1.134, 2.454, 7.0], [-2.692, 0.245, 7.0], [-4.251, -1.964, 7.0]]}, "structure_after_dft": {"cell_A": [[-1.842, 9.572, 0.0], [-7.369, -6.382, 0.0], [0.0, 0.0, 25.544]], "symbols": ["Pt", "Se", "Se", "Pt", "Se", "Se", "Pt", "Se", "Se", "Pt", "Se", "Se", "Pt", "Se", "Se", "Pt", "Se", "Se", "Pt", "Se", "Se", "Rh", "Rh", "Rh", "Rh", "Rh", "Rh", "Rh", "Rh", "Rh", "Rh", "Rh", "Rh", "Rh", "Rh", "Rh", "Rh", "Rh", "Rh", "Rh", "Rh", "Rh", "Rh", "Rh", "Rh", "Rh", "Rh", "Rh", "Rh", "Rh", "Rh", "Rh", "Rh", "Rh", "Rh", "Rh", "Rh", "Rh", "Rh", "Rh", "Rh", "Rh", "Rh", "Rh", "Rh", "Rh", "Rh", "Rh", "Rh", "Rh", "Rh", "Rh", "Rh"], "positions_A": [[-9.228, -3.191, 17.001], [-9.273, -1.083, 18.351], [-7.326, -2.109, 15.799], [-11.056, -0.018, 17.002], [-10.98, 2.145, 18.345], [-9.216, 1.041, 15.604], [-7.391, -0.006, 17.107], [-7.433, 2.177, 18.344], [-5.535, 1.005, 15.802], [-9.216, 3.186, 16.912], [-9.235, 5.235, 18.344], [-7.359, 4.259, 15.603], [-3.682, 0.01, 17.109], [-3.673, 2.179, 18.351], [-1.864, 1.066, 15.606], [-5.522, 3.194, 17.0], [-5.492, 5.27, 18.351], [-3.689, 4.25, 15.502], [-7.365, 6.362, 17.107], [-7.375, 8.503, 18.468], [-5.576, 7.47, 15.802], [-0.0, 0.0, 13.464], [-1.136, 2.444, 13.494], [-2.7, 0.256, 13.462], [-4.236, -1.962, 13.484], [-5.798, -4.172, 13.462], [-2.27, 4.892, 13.474], [-3.839, 2.71, 13.473], [-5.394, 0.502, 13.484], [-6.95, -1.732, 13.483], [-3.392, 7.367, 13.492], [-4.945, 5.16, 13.473], [-6.526, 2.951, 13.493], [-8.083, 0.725, 13.463], [-7.936, 2.291, 11.297], [-7.227, -4.827, 11.297], [-1.417, -0.654, 11.297], [-4.818, 6.709, 11.297], [-6.377, 4.5, 11.297], [-0.992, 4.009, 11.297], [-2.551, 1.8, 11.297], [-4.11, -0.409, 11.297], [-5.668, -2.618, 11.297], [-2.126, 6.464, 11.297], [-3.684, 4.254, 11.297], [-5.243, 2.045, 11.297], [-6.802, -0.164, 11.297], [-6.66, 1.391, 9.157], [-7.794, 3.845, 9.157], [-1.984, 8.018, 9.157], [-3.543, 5.809, 9.157], [-5.102, 3.6, 9.157], [-7.086, -3.273, 9.157], [-1.275, 0.9, 9.157], [-2.834, -1.309, 9.157], [-4.393, -3.518, 9.157], [-8.219, -0.818, 9.157], [-2.409, 3.354, 9.157], [-3.968, 1.145, 9.157], [-5.527, -1.064, 9.157], [-5.385, 0.491, 7.021], [-6.519, 2.945, 7.021], [-8.077, 0.736, 7.021], [-2.267, 4.909, 7.021], [-3.826, 2.7, 7.021], [-5.81, -4.173, 7.021], [-9.211, 3.191, 7.021], [-3.401, 7.363, 7.021], [-4.96, 5.154, 7.021], [-6.944, -1.718, 7.021], [-1.134, 2.454, 7.021], [-2.692, 0.245, 7.021], [-4.251, -1.964, 7.021]]}}, {"contact_thickness": "5 planes", "contact_strains": [0.0095, 0.0095], "area_A2": 82.29, "weight": 0.5, "values": {"electron_barrier_eV": 1.152, "hole_barrier_eV": 0.59, "work_function_of_slab_underside_eV": 5.25, "vacuum_level_change_on_adding_sheet_eV": -0.15, "rigid_work_of_separation_J_per_m2": 1.893, "spacing_between_outer_planes_A": 2.219}, "largest_force_eV_per_A": 0.007, "structure_from_learned_potential": {"cell_A": [[-1.842, 9.572, 0.0], [-7.369, -6.382, 0.0], [0.0, 0.0, 27.734]], "symbols": ["Pt", "Se", "Se", "Pt", "Se", "Se", "Pt", "Se", "Se", "Pt", "Se", "Se", "Pt", "Se", "Se", "Pt", "Se", "Se", "Pt", "Se", "Se", "Rh", "Rh", "Rh", "Rh", "Rh", "Rh", "Rh", "Rh", "Rh", "Rh", "Rh", "Rh", "Rh", "Rh", "Rh", "Rh", "Rh", "Rh", "Rh", "Rh", "Rh", "Rh", "Rh", "Rh", "Rh", "Rh", "Rh", "Rh", "Rh", "Rh", "Rh", "Rh", "Rh", "Rh", "Rh", "Rh", "Rh", "Rh", "Rh", "Rh", "Rh", "Rh", "Rh", "Rh", "Rh", "Rh", "Rh", "Rh", "Rh", "Rh", "Rh", "Rh", "Rh", "Rh", "Rh", "Rh", "Rh", "Rh", "Rh", "Rh", "Rh", "Rh", "Rh", "Rh", "Rh"], "positions_A": [[-5.518, -3.196, 19.334], [-5.521, -1.064, 20.734], [-3.738, -2.098, 17.999], [-7.372, -0.001, 19.335], [-7.394, 2.174, 20.608], [-5.521, 1.002, 18.0], [-3.678, 0.006, 19.333], [-3.672, 2.178, 20.59], [-1.852, 1.052, 17.84], [-5.514, 3.198, 19.22], [-5.482, 5.286, 20.59], [-3.686, 4.256, 17.721], [0.005, 0.0, 19.183], [-0.021, 2.079, 20.607], [1.84, 1.082, 17.842], [-1.851, 3.194, 19.216], [-1.888, 5.298, 20.589], [0.055, 4.29, 18.001], [-3.677, 6.369, 19.216], [-3.626, 8.51, 20.606], [-1.821, 7.443, 17.84], [-0.001, 0.0, 15.613], [-1.145, 2.44, 15.669], [-2.694, 0.26, 15.658], [-4.229, -1.962, 15.668], [-5.796, -4.178, 15.658], [-2.278, 4.895, 15.644], [-3.833, 2.715, 15.643], [-5.397, 0.509, 15.668], [-6.952, -1.736, 15.669], [-3.383, 7.361, 15.671], [-4.942, 5.152, 15.644], [-6.525, 2.963, 15.67], [-8.089, 0.729, 15.658], [-7.936, 2.291, 13.495], [-7.227, -4.827, 13.495], [-1.417, -0.654, 13.495], [-4.818, 6.709, 13.495], [-6.377, 4.5, 13.495], [-0.992, 4.009, 13.495], [-2.551, 1.8, 13.495], [-4.11, -0.409, 13.495], [-5.668, -2.618, 13.495], [-2.126, 6.464, 13.495], [-3.684, 4.254, 13.495], [-5.243, 2.045, 13.495], [-6.802, -0.164, 13.495], [-6.66, 1.391, 11.307], [-7.794, 3.845, 11.307], [-1.984, 8.018, 11.307], [-3.543, 5.809, 11.307], [-5.102, 3.6, 11.307], [-7.086, -3.273, 11.307], [-1.275, 0.9, 11.307], [-2.834, -1.309, 11.307], [-4.393, -3.518, 11.307], [-8.219, -0.818, 11.307], [-2.409, 3.354, 11.307], [-3.968, 1.145, 11.307], [-5.527, -1.064, 11.307], [-5.385, 0.491, 9.133], [-6.519, 2.945, 9.133], [-8.077, 0.736, 9.133], [-2.267, 4.909, 9.133], [-3.826, 2.7, 9.133], [-5.81, -4.173, 9.133], [-9.211, 3.191, 9.133], [-3.401, 7.363, 9.133], [-4.96, 5.154, 9.133], [-6.944, -1.718, 9.133], [-1.134, 2.454, 9.133], [-2.692, 0.245, 9.133], [-4.251, -1.964, 9.133], [-4.11, -0.409, 7.0], [-5.243, 2.045, 7.0], [-6.802, -0.164, 7.0], [-0.992, 4.009, 7.0], [-2.551, 1.8, 7.0], [-6.377, 4.5, 7.0], [-7.936, 2.291, 7.0], [-2.126, 6.464, 7.0], [-3.684, 4.254, 7.0], [-5.668, -2.618, 7.0], [-7.227, -4.827, 7.0], [-1.417, -0.654, 7.0], [-4.818, 6.709, 7.0]]}, "structure_after_dft": {"cell_A": [[-1.842, 9.572, 0.0], [-7.369, -6.382, 0.0], [0.0, 0.0, 27.734]], "symbols": ["Pt", "Se", "Se", "Pt", "Se", "Se", "Pt", "Se", "Se", "Pt", "Se", "Se", "Pt", "Se", "Se", "Pt", "Se", "Se", "Pt", "Se", "Se", "Rh", "Rh", "Rh", "Rh", "Rh", "Rh", "Rh", "Rh", "Rh", "Rh", "Rh", "Rh", "Rh", "Rh", "Rh", "Rh", "Rh", "Rh", "Rh", "Rh", "Rh", "Rh", "Rh", "Rh", "Rh", "Rh", "Rh", "Rh", "Rh", "Rh", "Rh", "Rh", "Rh", "Rh", "Rh", "Rh", "Rh", "Rh", "Rh", "Rh", "Rh", "Rh", "Rh", "Rh", "Rh", "Rh", "Rh", "Rh", "Rh", "Rh", "Rh", "Rh", "Rh", "Rh", "Rh", "Rh", "Rh", "Rh", "Rh", "Rh", "Rh", "Rh", "Rh", "Rh", "Rh"], "positions_A": [[-5.52, -3.208, 19.307], [-5.531, -1.07, 20.67], [-3.729, -2.104, 18.0], [-7.388, -0.008, 19.308], [-7.432, 2.175, 20.547], [-5.533, 1.008, 18.0], [-3.682, 0.009, 19.309], [-3.675, 2.178, 20.554], [-1.869, 1.061, 17.808], [-5.522, 3.195, 19.206], [-5.49, 5.274, 20.554], [-3.688, 4.25, 17.709], [-0.004, -0.005, 19.114], [-0.02, 2.044, 20.547], [1.853, 1.076, 17.805], [-1.858, 3.188, 19.206], [-1.899, 5.296, 20.554], [0.042, 4.271, 17.998], [-3.683, 6.364, 19.208], [-3.611, 8.528, 20.548], [-1.838, 7.419, 17.806], [-0.0, 0.0, 15.626], [-1.137, 2.447, 15.665], [-2.698, 0.254, 15.646], [-4.237, -1.962, 15.675], [-5.8, -4.172, 15.646], [-2.272, 4.894, 15.647], [-3.836, 2.711, 15.646], [-5.394, 0.502, 15.675], [-6.949, -1.732, 15.674], [-3.393, 7.365, 15.665], [-4.945, 5.157, 15.646], [-6.524, 2.951, 15.665], [-8.082, 0.727, 15.647], [-7.936, 2.291, 13.491], [-7.227, -4.827, 13.491], [-1.417, -0.654, 13.491], [-4.818, 6.709, 13.491], [-6.377, 4.5, 13.491], [-0.992, 4.009, 13.491], [-2.551, 1.8, 13.491], [-4.11, -0.409, 13.491], [-5.668, -2.618, 13.491], [-2.126, 6.464, 13.491], [-3.684, 4.254, 13.491], [-5.243, 2.045, 13.491], [-6.802, -0.164, 13.491], [-6.66, 1.391, 11.316], [-7.794, 3.845, 11.316], [-1.984, 8.018, 11.316], [-3.543, 5.809, 11.316], [-5.102, 3.6, 11.316], [-7.086, -3.273, 11.316], [-1.275, 0.9, 11.316], [-2.834, -1.309, 11.316], [-4.393, -3.518, 11.316], [-8.219, -0.818, 11.316], [-2.409, 3.354, 11.316], [-3.968, 1.145, 11.316], [-5.527, -1.064, 11.316], [-5.385, 0.491, 9.15], [-6.519, 2.945, 9.15], [-8.077, 0.736, 9.15], [-2.267, 4.909, 9.15], [-3.826, 2.7, 9.15], [-5.81, -4.173, 9.15], [-9.211, 3.191, 9.15], [-3.401, 7.363, 9.15], [-4.96, 5.154, 9.15], [-6.944, -1.718, 9.15], [-1.134, 2.454, 9.15], [-2.692, 0.245, 9.15], [-4.251, -1.964, 9.15], [-4.11, -0.409, 7.016], [-5.243, 2.045, 7.016], [-6.802, -0.164, 7.016], [-0.992, 4.009, 7.016], [-2.551, 1.8, 7.016], [-6.377, 4.5, 7.016], [-7.936, 2.291, 7.016], [-2.126, 6.464, 7.016], [-3.684, 4.254, 7.016], [-5.668, -2.618, 7.016], [-7.227, -4.827, 7.016], [-1.417, -0.654, 7.016], [-4.818, 6.709, 7.016]]}}], "notes_on_the_results": {"notes": ["the sheet is chemically bound, by over 1 J/m², so mixed states may lie in its gap, and the barriers only say where the free sheet's edges would lie"]}, "run_times": ["starting structure from the learned potential PET-MAD, 2 runs (73 to 86 atoms): 55 to 61 s each on 16 vCPUs (AMD EPYC).", "r²SCAN+rVV10 relaxation in our DFT code, 2 runs (73 to 86 atoms): 300 to 435 s each on 16 vCPUs (AMD EPYC).", "r²SCAN+rVV10 single point in our DFT code, 2 runs (73 to 86 atoms): 142 to 571 s each on 60 vCPUs (AMD EPYC, Intel Xeon).", "r²SCAN+rVV10 single points on the whole and its two parts in our DFT code, 2 runs (73 to 86 atoms): 290 to 406 s each on 16 vCPUs (Intel Xeon)."]}